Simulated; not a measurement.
{"formula": "TiTa6Rh", "space_group": "Amm2", "property": "orbital make-up of the electronic states", "method": {"name": "r²SCAN, with Löwdin's projections of the states", "program": "our DFT code", "known_error": "In our tests on 61 crystals, our DFT code and VASP agreed within 0.05 eV on a centre and 1 point on a share nine times in ten, but another choice of orbitals often changes a share by 10 to 60% of itself, and typically moves a centre by 0.1 eV, or by 0.3 for an early metal's d and 0.7 for a metal's p."}, "notes": ["Our DFT code projects the states on free atoms' orbitals, made orthogonal by Löwdin's method, and our own script averages over energy, so counts and shares are approximate.", "A shell's centre is the mean energy of the middle 80% of its filled states, over all its element's atoms, and its marks are the means around their 10% and 90% points. Its count includes its share of the bonds, so a formally empty shell has one too.", "Energies are from the Fermi level, and states are counted down to −12 eV, or −17 for Ti 3d and Ta 5d. A shell may have gaps between its marks, so its centre is a mean and needn't be a level. Weight in a distant band can pull a mark far out, and the centre too.", "Densities of states are of both spins, and are converged to about 5%, except beside narrow peaks and in dips. Those at the Fermi level are averaged over about 0.1 eV, so beside a steep edge they take in its tail.", "The rest of the states lies in shells that aren't named, such as most elements' outer s, or in no orbital, as between the atoms. Most metals' empty p shells aren't projected on, so their neighbours' counts and shares take in part of that weight.", "These states are calculated without spin–orbit coupling, which would split Ta 5d."], "values": {"filled_shells": {"Ti 3d": {"electrons_per_atom": 2.8, "centre_eV": -1.38, "lower_mark_eV": -3.7, "upper_mark_eV": -0.2}, "Ta 5d": {"electrons_per_atom": 4.0, "centre_eV": -1.92, "lower_mark_eV": -4.1, "upper_mark_eV": -0.4}, "Rh 4d": {"electrons_per_atom": 8.2, "centre_eV": -3.21, "lower_mark_eV": -4.5, "upper_mark_eV": -1.4}}, "states_at_the_fermi_level_per_eV_per_atom": 0.88, "mean_states_per_eV_per_atom_in_ranges_from_the_fermi_level": {"−1.5 to 0 eV": 1.24, "−0.3 to 0 eV": 1.06, "0 to 0.3 eV": 0.8, "0 to 1.5 eV": 0.75}, "shares_at_the_fermi_level_percent": {"Ta 5d": 65, "Ti 3d": 17, "Rh 4d": 3, "the rest": 15}, "states_at_the_fermi_level_per_eV_per_atom_of_its_element": {"Ti 3d": 1.17, "Ta 5d": 0.76, "Rh 4d": 0.23}}, "structure": {"cell": {"a": 3.267, "b": 9.215, "c": 9.142}, "sites": [["Ti", "2a", 0, 0, 0], ["Ta", "2a", 0, 0, 0.488], ["Ta", "2b", 0.5, 0, 0.7441], ["Ta", "4d", 0, 0.2467, 0.2408], ["Ta", "4e", 0.5, 0.2493, 0.492], ["Rh", "2b", 0.5, 0, 0.2407]], "relaxed_in": "r²SCAN", "starting_structure": "a calculated one from the Alexandria database"}, "ground_state": {"method": "r²SCAN", "program": "our DFT code", "energy_above_hull_meV_per_atom": 36, "magnetic_order": "none"}, "notes_on_the_results": {"notes": ["Within 1.5 eV of the Fermi level the density of states, per eV and atom and averaged over about 0.1 eV, is highest (1.55) at −0.60 eV. It stays above half of that from −2.08 to +0.18 eV, which reaches beyond those 1.5 eV. Within 1.5 eV of the Fermi level it is lowest (0.54) at +0.55 eV."]}, "run_times": {"this_property": ["Our DFT code, r²SCAN single point with density of states (8 atoms, 396 k-points, 2,000-point k-mesh for the density of states): 37 s on 16 vCPUs (AMD EPYC)."]}}